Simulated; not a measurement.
{"formula": "Co2P2O7", "space_group": "P-1", "property": "magnetic ordering temperature, exchange couplings and magnons", "method": {"name": "r²SCAN+U (U = 2.3 eV on Co) fit to collinear orders' energies, with a classical Monte Carlo", "program": "The DFT code and UppASD 6.0.2", "known_error": "On oxides and fluorides with a U it was mostly too low, and came within a quarter of the measured ordering temperature for 7 of 9 in our first test but only 1 of 11 in a second, where it gave 0.1 to 2 times the measured one, and it was far too high for a ferromagnetic iodide."}, "notes": ["The couplings are from the energies of collinear orders, with the relaxed crystal held. 26 runs were made, in cells of up to 22 atoms. The k-meshes have 40 to 96 points.", "The magnons are from linear spin-wave theory without anisotropy.", "The Curie–Weiss temperature is much rougher than an ordering temperature, and can have the wrong sign where couplings compete.", "A coupling's neighbours are the number of such pairs that an atom of its first site has, on average.", "With the same couplings, quantum spins S would have mean-field and Curie–Weiss temperatures (S + 1)/S times as large as these classical ones.", "With a U the couplings and magnons may still be too strong. Classical spins order too low, which can hide that in the temperature.", "The remaining notes are on the crystal's structure and ground state.", "The crystal's structure is within 0.1 Å of space group C2/m.", "In our tests on oxides, the gap in r²SCAN with a U missed measured ones by 0.5 eV on average, and was about as often too wide as too narrow.", "r²SCAN+U can choose the wrong magnetic order, or give one to a crystal that really has none."], "values": {"neel_temperature_K": 8.0, "mean_field_temperature_K": 11, "curie_weiss_temperature_K": -11, "model_keeps_the_order": true, "magnon_bandwidth_meV": 2.1, "fastest_magnon_speed_km_per_s": 1.1, "slowest_magnon_speed_km_per_s": 0.43, "mean_spins_with_what_they_induce_μB": {"Co": 3.0}, "chief_couplings": [{"pair": "Co–Co", "distance_Å": 3.16, "neighbours": 1, "spins": "opposed", "J_meV": 0.41}, {"pair": "Co–Co", "distance_Å": 3.39, "neighbours": 1, "spins": "opposed", "J_meV": -0.55}, {"pair": "Co–Co", "distance_Å": 3.44, "neighbours": 1, "spins": "opposed", "J_meV": -0.14}, {"pair": "Co–Co", "distance_Å": 4.5, "neighbours": 2, "spins": "opposed", "J_meV": -0.08}, {"pair": "Co–Co", "distance_Å": 4.98, "neighbours": 1, "spins": "parallel", "J_meV": 0.05}, {"pair": "Co–Co", "distance_Å": 5.08, "neighbours": 1, "spins": "parallel", "J_meV": -0.05}, {"pair": "Co–Co", "distance_Å": 5.18, "neighbours": 1, "spins": "opposed", "J_meV": -0.73}, {"pair": "Co–Co", "distance_Å": 5.28, "neighbours": 2, "spins": "parallel", "J_meV": 0.03}, {"pair": "Co–Co", "distance_Å": 5.31, "neighbours": 2, "spins": "parallel", "J_meV": 0.01}, {"pair": "Co–Co", "distance_Å": 5.47, "neighbours": 1, "spins": "parallel", "J_meV": 0.12}, {"pair": "Co–Co", "distance_Å": 6.44, "neighbours": 2, "spins": "opposed", "J_meV": -0.5}, {"pair": "Co–Co", "distance_Å": 6.47, "neighbours": 2, "spins": "opposed", "J_meV": -0.33}, {"pair": "Co–Co", "distance_Å": 6.52, "neighbours": 2, "spins": "parallel", "J_meV": -0.01}, {"pair": "Co–Co", "distance_Å": 6.83, "neighbours": 1, "spins": "parallel", "J_meV": -0.1}]}, "structure": {"cell": {"a": 4.496, "b": 5.278, "c": 5.306, "alpha": 103.89, "beta": 97.86, "gamma": 98.05}, "sites": [["Co", "2i", 0.4953, 0.3082, 0.6871], ["P", "2i", 0.0926, 0.7794, 0.7838], ["O", "1a", 0, 0, 0], ["O", "2i", 0.2126, 0.379, 0.376], ["O", "2i", 0.2757, 0.6173, 0.9258], ["O", "2i", 0.2803, 0.9233, 0.6241]], "relaxed_in": "r²SCAN+U (U = 2.3 eV on Co)", "starting_structure": "a calculated one from the Materials Project"}, "ground_state": {"method": "r²SCAN+U", "program": "dft", "energy_above_hull_meV_per_atom": 8, "magnetic_order": "antiferromagnetic"}, "notes_on_the_results": {"notes": ["They are fitted to E = −Σ J e·e over pairs of unit vectors, so a positive J favours parallel spins. There are 15 couplings, out to 7.0 Å, which take in those of longer bonds. Of the couplings, 1 is too small to tell from none, and taken as none. The fit has no separate term for 4 bonds within that reach, the shortest at 5.52 Å, so their couplings are either missing or taken in by others. The fit misses the energies by 0.00 meV per spin, where those energies span 2.8 meV per spin.", "All of one atom's couplings add up to: Co +2.93 meV. In such a sum each counts as positive where it favours this order. In the model, parallel spins lie 2.8 meV per spin above this order, with the structure held.", "In the model this order is stable against every small turn, so no spiral, canting or other order lies lower.", "The remaining notes are on the crystal's structure and ground state.", "The crystal lies 8 meV per atom above another structure of this formula, a measured one (COD 2006658) in space group P2_1/c."]}, "run_times": {"this_property": ["r²SCAN+U single point, 24 runs (22 atoms, spin-polarised): from 7 s (40 k-points) to 23 s (48 k-points) on 16 vCPUs (AMD EPYC), summing to 4.8 min.", "r²SCAN+U single point, 2 runs (11 atoms, 96 k-points, spin-polarised): 17 to 27 s each on 4 vCPUs (AMD EPYC).", "UppASD, classical Heisenberg Monte Carlo temperature scan with the model's ground state and spin waves (4 spins and 40 couplings per cell, supercells of some thousands of spins): 16 s on 16 vCPUs (Intel Xeon).", "Together these used 83 vCPU-minutes."]}}